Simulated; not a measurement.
{"formula": "Ca2Mg2Zn", "space_group": "C2/c", "property": "relaxed structure and formation energy", "method": {"name": "r²SCAN", "program": "dft", "known_error": "On alloys and other crystals with few anions or none in our tests, it missed measured formation enthalpies by 0.05 eV per atom and volumes by 1.5% on average. Its competing phases and elements may have used any of our builds. Put on one zero, their energies agreed within 0.13 meV per atom in nine of ten, but about one magnetic run in fifty ended in another state."}, "notes": ["A learned potential took the relaxation's first steps, and DFT finished it. No distortion of lower symmetry was looked for, except any that an order of spins or orbitals brings, so the crystal may be unstable against one.", "The hull is built from a list of measured and predicted phases of these elements, in the same method. Most of those were relaxed by a learned potential and then loosely by DFT, which in a few left the potential's cell as it was.", "The states at the Fermi level are averaged over about 0.1 eV.", "The formation energy is relative to fcc Ca, hcp Mg and hcp Zn.", "Our list of phases has no other structure of this formula, so none was compared."], "structure": {"cell": {"a": 11.239, "b": 6.733, "c": 7.669, "beta": 109.09}, "sites": [["Ca", "8f", 0.1601, 0.0905, 0.1392], ["Mg", "8f", 0.0986, 0.3833, 0.4609], ["Zn", "4e", 0, 0.7291, 0.25]], "relaxed_in": "r²SCAN", "before_relaxation": {"source": "a calculated one from the Alexandria database", "space_group": "C2/c", "cell": {"a": 11.176, "b": 6.7, "c": 7.809, "beta": 109.4}, "sites": [["Ca", "8f", 0.1612, 0.0927, 0.1402], ["Mg", "8f", 0.0997, 0.381, 0.4602], ["Zn", "4e", 0, 0.7294, 0.25]]}}, "values": {"formation_energy_eV_per_atom": -0.121, "energy_above_hull_meV_per_atom": 59, "cohesive_energy_eV_per_atom": 1.93, "band_gap_eV": 0.0, "states_at_fermi_level_per_eV_per_atom": 0.67, "unenhanced_sommerfeld_coefficient_mJ_per_K2_per_mol_of_atoms": 1.57, "density_g_per_cm3": 2.35, "volume_Å3_per_atom": 27.42, "magnetic_order": "none", "dimensions_of_bonding": 3, "is_polar": false, "nearest_neighbours_Å": {"Mg–Zn": 2.85, "Ca–Zn": 3.18}, "neighbours": {"Ca": "3 Zn (1 at 3.18, 1 at 3.30 and 1 at 3.75 Å), 6 Mg at 3.35 to 3.78 Å and 6 Ca (1 at 3.74, 3 at 4.01 and 2 at 4.02 Å)", "Mg": "2 Zn at 2.85 and 2.88 Å, 2 Mg at 2.93 and 3.27 Å and 6 Ca at 3.35 to 3.78 Å [1 more Mg at 3.72 Å]", "Zn": "4 Mg (2 at 2.85 and 2 at 2.88 Å) and 6 Ca (2 at 3.18, 2 at 3.30 and 2 at 3.75 Å)"}, "lowest_mixture_of_other_formulas": [{"formula": "CaMg2", "space_group": "P6_3/mmc", "share_of_atoms": 0.6, "formation_energy_eV_per_atom": -0.131, "structure_is_from": "the Materials Project"}, {"formula": "CaZn", "space_group": "Pnma", "share_of_atoms": 0.4, "formation_energy_eV_per_atom": -0.252, "structure_is_by_analogy": true}], "energy_above_that_mixture_meV_per_atom": 59}, "notes_on_the_results": {"notes": ["No lower state came from starting with parallel or opposed spins."]}, "run_times": {"relaxation_and_ground_state": ["The learned potential PET-MAD, first guess at the structure, which DFT may not use (10 atoms): 9 s on 4 vCPUs (AMD EPYC).", "r²SCAN single point, 2 runs (10 atoms): 16 s (144 k-points, light settings) and 19 s (36 k-points, spin-polarised) on 4 vCPUs (Intel Xeon).", "r²SCAN single point, 8 runs: from 11 s (10 atoms, 384 k-points) to 23 s (10 atoms, 144 k-points, spin-polarised, light settings) on 16 vCPUs (Intel Xeon), summing to 2.1 min.", "r²SCAN relaxation, 2 runs (10 atoms): 14 s (144 k-points, 5 steps) and 23 s (384 k-points, 4 steps) on 16 vCPUs (Intel Xeon).", "r²SCAN single point with band energies (10 atoms, 180 k-points, bands at 242 k-points): 15 s on 16 vCPUs (Intel Xeon).", "Together these used 51 vCPU-minutes."]}}